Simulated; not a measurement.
{"formula": "YRh4Al3", "space_group": "R-3m", "property": "relaxed structure and formation energy", "method": {"name": "r²SCAN", "program": "dft", "known_error": "On alloys and other crystals with few anions or none in our tests, it missed measured formation enthalpies by 0.05 eV per atom and volumes by 1.5% on average. Its competing phases and elements may have used any of our builds. Put on one zero, their energies agreed within 0.13 meV per atom in nine of ten, but about one magnetic run in fifty ended in another state."}, "notes": ["A learned potential took the relaxation's first steps, and DFT finished it. No distortion of lower symmetry was looked for, except any that an order of spins or orbitals brings, so the crystal may be unstable against one.", "The hull is built from a list of measured and predicted phases of these elements, in the same method. Most of those were relaxed by a learned potential and then loosely by DFT, which in a few left the potential's cell as it was.", "In our tests the cohesive energies of 22 transition metals missed by 0.4 eV per atom on average, and a compound carries its elements' errors in proportion.", "The states at the Fermi level are averaged over about 0.1 eV.", "A label such as Rh1 counts that element's sites, in the structure's order.", "The formation energy is relative to hcp Y (ferromagnetic in r²SCAN, unlike the real metal; the moments lower that metal by about 40 meV per Y atom), fcc Rh and fcc Al.", "Our list of phases has no other structure of this formula, so none was compared."], "structure": {"cell": {"a": 4.323, "c": 22.201}, "sites": [["Y", "3a", 0, 0, 0], ["Rh", "6c", 0, 0, 0.1296], ["Rh", "6c", 0, 0, 0.3878], ["Al", "3b", 0, 0, 0.5], ["Al", "6c", 0, 0, 0.2436]], "relaxed_in": "r²SCAN", "before_relaxation": {"source": "a calculated one from the Alexandria database", "space_group": "R-3m", "cell": {"a": 4.363, "c": 22.297}, "sites": [["Y", "3a", 0, 0, 0], ["Rh", "6c", 0, 0, 0.1297], ["Rh", "6c", 0, 0, 0.3875], ["Al", "3b", 0, 0, 0.5], ["Al", "6c", 0, 0, 0.2444]]}}, "values": {"formation_energy_eV_per_atom": -1.024, "energy_above_hull_meV_per_atom": 69, "cohesive_energy_eV_per_atom": 5.61, "band_gap_eV": 0.0, "states_at_fermi_level_per_eV_per_atom": 0.24, "unenhanced_sommerfeld_coefficient_mJ_per_K2_per_mol_of_atoms": 0.58, "density_g_per_cm3": 8.06, "volume_Å3_per_atom": 14.97, "magnetic_order": "none", "dimensions_of_bonding": 3, "is_polar": false, "nearest_neighbours_Å": {"Rh–Al": 2.49, "Y–Rh": 2.77}, "neighbours": {"Y": "8 Rh (6 at 2.77 and 2 at 2.88 Å) and 6 Al at 3.19 Å", "Rh1": "7 Al (1 at 2.53, 3 at 2.63 and 3 at 2.65 Å), 1 Y at 2.88 Å and 6 Rh (3 at 2.99 and 3 at 3.00 Å)", "Rh2": "5 Al (1 at 2.49, 3 at 2.62 and 1 at 3.20 Å), 3 Y at 2.77 Å and 3 Rh at 3.00 Å", "Al1": "8 Rh (2 at 2.49 and 6 at 2.63 Å) and 6 Al at 3.02 Å", "Al2": "8 Rh (7 at 2.53 to 2.65 and 1 at 3.20 Å), 3 Al at 3.02 Å and 3 Y at 3.19 Å"}, "lowest_mixture_of_other_formulas": [{"formula": "RhAl", "space_group": "Pm-3m", "share_of_atoms": 0.75, "formation_energy_eV_per_atom": -1.167, "structure_is_from": "the Materials Project"}, {"formula": "YRh", "space_group": "Pm-3m", "share_of_atoms": 0.25, "formation_energy_eV_per_atom": -0.874, "structure_is_from": "the Materials Project"}], "energy_above_that_mixture_meV_per_atom": 69}, "notes_on_the_results": {"notes": ["No lower state came from starting with parallel spins."]}, "run_times": {"relaxation_and_ground_state": ["The learned potential PET-MAD, first guess at the structure, which DFT may not use (8 atoms): 14 s on 4 vCPUs (AMD EPYC).", "r²SCAN single point, 5 runs (8 atoms): from 7 s (81 k-points, spin-polarised) to 13 s (864 k-points) on 4 vCPUs, summing to 47 s.", "r²SCAN relaxation (8 atoms, 392 k-points, 5 steps): 7 s on 16 vCPUs (AMD EPYC).", "r²SCAN single point with band energies (8 atoms, 400 k-points, bands at 229 k-points): 10 s on 16 vCPUs (AMD EPYC).", "Together these used 8.6 vCPU-minutes."]}}